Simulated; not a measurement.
{"formula": "BaNpF6", "space_group": "Fm-3m", "property": "relaxed structure and formation energy", "method": {"name": "r²SCAN", "program": "dft", "known_error": "On compounds of Pa to Cm in our tests, with or without rVV10, it missed over 50 measured formation enthalpies by 0.07 to 0.08 eV per atom and 147 volumes by 2.2% on average."}, "notes": ["A learned potential took the relaxation's first steps, and DFT finished it. No distortion of lower symmetry was looked for, except any that an order of spins or orbitals brings, so the crystal may be unstable against one.", "The values with spin–orbit coupling rest on a further run, with no atom moved and the spins started along c. All the others leave it out. With Pa to Cm we haven't tested the coupling's effect on the formation energy against measurement, and it can differ much between functionals and between programs.", "The hull is built from a list of measured and predicted phases of these elements, in the same method. Most of those were relaxed by a learned potential and then loosely by DFT, which in a few left the potential's cell as it was.", "In our tests the cohesive energies of Th to Cm missed by up to 1 eV per atom.", "The formation energy is relative to bcc Ba, α-Np and F₂ molecules.", "Our list of phases has no other structure of this formula, so none was compared.", "A partly filled 5f shell has several states in r²SCAN, and a calculation can end in one that is up to 0.1 eV per atom above the lowest, with another gap and another ranking of the magnetic orders.", "The moments on neptunium are the spins alone, without the orbital moment, which opposes the spin and is usually as large or larger. The real moments on neptunium, and their order, may be quite different, or they may vanish.", "Neptunium has no stable isotope, so this crystal is radioactive.", "With spin–orbit coupling a gap in r²SCAN is usually too narrow, so it needn't be nearer the real one than the gap without.", "r²SCAN can choose the wrong magnetic order, or give one to a crystal that really has none."], "caution": "Some of these results are doubtful; see the notes after them.", "structure": {"cell": {"a": 9.533}, "sites": [["Ba", "4a", 0, 0, 0], ["Np", "4b", 0.5, 0.5, 0.5], ["F", "24e", 0.2722, 0, 0]], "relaxed_in": "r²SCAN", "before_relaxation": {"source": "a calculated one from the Open Quantum Materials Database", "left_out_as_compressed": true, "compared_with": "the relaxed cell, which is over 3% larger"}}, "values": {"formation_energy_eV_per_atom": -4.029, "energy_above_hull_meV_per_atom": 66, "cohesive_energy_eV_per_atom": 5.49, "band_gap_eV": 2.09, "gap_is_direct": true, "least_direct_gap_eV": 2.09, "density_g_per_cm3": 3.74, "volume_Å3_per_atom": 27.07, "magnetic_order": "ferromagnetic", "kind_of_order_is_decided_in_this_method": false, "net_moment_μB_per_formula_unit": 3.0, "formation_energy_with_spin_orbit_eV_per_atom": -4.028, "band_gap_with_spin_orbit_eV": 1.97, "dimensions_of_bonding": 3, "is_polar": false, "nearest_neighbours_Å": {"Np–F": 2.17, "Ba–F": 2.59}, "neighbours": {"Ba": "6 F at 2.59 Å [BaF₆ octahedron]", "Np": "6 F at 2.17 Å [NpF₆ octahedron]", "F": "1 Np at 2.17 Å and 1 Ba at 2.59 Å"}, "lowest_mixture_of_other_formulas": [{"formula": "Ba3NpF10", "space_group": "Cmcm", "share_of_atoms": 0.583, "formation_energy_eV_per_atom": -4.162, "structure_is_by_analogy": true}, {"formula": "NpF4", "space_group": "C2/c", "share_of_atoms": 0.417, "formation_energy_eV_per_atom": -4.0, "structure_is_from": "OQMD"}], "energy_above_that_mixture_meV_per_atom": 66}, "notes_on_the_results": {"notes": ["Through its 6 F, Ba shares corners with 6 Np. Through its 6 F, Np shares corners with 6 Ba.", "The relaxed crystal is itself among the listed phases, one from OQMD.", "The magnetic order is undecided, since the lowest states are too close to rank with confidence.", "The band gap is direct, at L. Both edges of the gap belong to the majority spin. The conduction bands are as low at Γ, to within 0.01 eV. r²SCAN puts the filled 5f levels of neptunium too high and the empty ones too low, so the real gap may be much wider than r²SCAN's, as it was by 1.5 to 2 eV in our tests of three dioxides."]}, "run_times": {"relaxation_and_ground_state": ["The learned potential PET-OMat, first guess at the structure, which DFT may not use (8 atoms): 10 s on 4 vCPUs (AMD EPYC).", "r²SCAN single point, 8 runs: from 5 s (8 atoms, 3×3×3 k-mesh, light settings) to 25 s (8 atoms, 6×6×6 k-mesh, spin-polarised) on 4 vCPUs (Intel Xeon), summing to 1.9 min.", "r²SCAN single point, 2 runs (spin-polarised): 15 s (32 atoms, 16 k-points, light settings) and 19 s (16 atoms, 108 k-points) on 16 vCPUs (Intel Xeon).", "r²SCAN relaxation (8 atoms, 6×6×6 k-mesh, spin-polarised, 5 steps): 15 s on 16 vCPUs (AMD EPYC).", "r²SCAN single point with band energies, 3 runs (8 atoms, spin-polarised): from 14 s (3×3×3 k-mesh, bands at 10 k-points) to 27 s (6×6×6 k-mesh, bands at 20 k-points) on 4 vCPUs (Intel Xeon), summing to 64 s.", "r²SCAN+SOC single point with band energies (8 atoms, 3×3×3 k-mesh, bands at 10 k-points): 70 s on 4 vCPUs (Intel Xeon).", "r²SCAN+SOC single point with band energies (8 atoms, 3×3×3 k-mesh, with a search for the band edges over many further k-points): 61 s on 16 vCPUs (Intel Xeon).", "Together these used 47 vCPU-minutes."]}}